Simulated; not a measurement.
{"fragment": "Al", "formula": "Al", "covered_by": "O*, 9 in the cell, or 8.9 a nm²", "face": "RhAl(110)", "about": "Part of a network of reactions for the thermal atomic layer deposition of RhAl on itself. The slab was cut from the crystal at rev-vdW-DF2's lattice (a = 2.990 Å), and is 6.4 Å thick, with its lowest 50% of atoms held and Al and Rh outermost. In rev-vdW-DF2 it had the lowest surface energy of 8 endings of 5 low-index faces that aren't polar, each in its smallest cell, at chemical potentials midway between those of the film's equilibria with its two neighbouring solids. In rev-vdW-DF2's tests of this slab with Cl, CO and an adatom, a finer k-mesh than the energies' moved an energy of adsorption by up to 0.04 eV (2.3%), a wider cell (where the site was the same) by 0.009 eV (0.5%), and more held layers by 0.06 eV (3.7%), where the percentages are of those energies' mean size.", "method": "Plane-wave PAW DFT in our DFT code. rev-vdW-DF2 made the structures and vibrations, from starts that learned potentials proposed, and r²SCAN+rVV10, optB88-vdW and RPBE are single points on those structures. optB88-vdW is close kin to rev-vdW-DF2, so their agreement shows little. RPBE has no dispersion, so it binds large fragments too weakly, to the slab and to each other. A star marks what is adsorbed. Energies are electronic, with no zero-point energy unless they say so. PET-MAD ran with D3 dispersion. The slab is Al32Rh32, with its lowest 32 atoms held, in a cell of 1.01 nm² by 22.5 Å, with a dipole correction. Its k-mesh is 2×2 shifted for structures and 3×3 for energies, which are extrapolated from a Gaussian smearing of 0.2 eV. Each energy had a search for lower electronic states. rev-vdW-DF2's also tested for a magnet, and the other methods have spin only where it found one. In a bond or a structure the slab's atoms are marked (s) and the layer's (l), and z is from the slab's highest atom under the layer alone. Atoms count as bonded within 1.22 times the sum of their covalent radii plus 0.1 Å, and hollows of different stacking aren't told apart. Wavenumbers are with the slab held still, so by the reduced mass the stretch of a bond to one of its atoms is too low, by up to about half where that atom is much the lighter. The layer is held still too, so the stretch of a heavy atom's bond to one of its light atoms can be several times too low. The layer's copies are spectators, and whatever the equation names is added to them. Every structure has that same count, which stay whole on the slab but are arranged anew, and its energy is taken against the layer alone, as its own search arranged it, which needn't be the lowest way. What is added can squeeze the spectators into the rest of a small cell, which can cost more than on a wide face at this coverage. Only a metal atom that is added, bare or in a complex, may bond to spectators, and not if one of its ligands is their like. Any other bond to one counts as another species, and so as another step. Whether such a layer would form, or last at a process's temperature, isn't tested here.", "the_layer_alone_in_rev-vdW-DF2": {"copies_by_their_bonds": {"O to 2 Al and 1 Rh": 8, "O to 2 Al": 1}, "it_rebuilds_the_face": "It moves atoms of the slab by up to about 1.4 Å."}, "known_errors": ["Against 9 binding energies of H, O and small molecules on Ru, Rh and Ir, derived from measurements, the mean absolute error was 0.33 eV (29% of the mean size) in rev-vdW-DF2, 0.49 (43%) in r²SCAN+rVV10, 0.33 (29%) in optB88-vdW and 0.29 (25%) in RPBE. In rev-vdW-DF2, all of them were too strong. RPBE's error is mostly that of NH₃ and two alkanes, which it binds too weakly or not at all. In rev-vdW-DF2, 7 differences between them of over 0.2 eV (0.61 on average) were 25% off, and 100% had the right sign. So rev-vdW-DF2 missed our pass mark (0.2 eV and 25%, with differences under 50% off and 85% right in sign). Trends between faces are barely tested. No measured case had a halogen, a precursor or a large ligand, or was on Mo or a compound.", "That check is of clean faces. Among spectators only two values were checked, water's binding among O on Ru and CO's barrier to burning among O on Rh (with 0.44 of a layer, against the measured 0.5), and the mean absolute error was 0.18 eV (20% of the mean size) in rev-vdW-DF2, 0.33 (37%) in r²SCAN+rVV10, 0.18 (21%) in optB88-vdW and 0.27 (30%) in RPBE. These are too few for a pass.", "A lower arrangement may exist. A fragment that is no step's reactant has seldom had such a start.", "Of 161 random states and tops on covered faces, a search twice as long from another seed found one lower by over 0.1 eV for 29 (18%), by 1.12 eV at most, and only a higher one for 25. It found one for 1 of the 2 that had none.", "In 14 random cases with no spin in the narrower cells, VASP's r²SCAN+rVV10 gave the saddles' heights over their two ends within 0.008 eV of this program's on average (1.0% of their mean size), and 0.04 eV at worst."], "search": "The learned potential PET-MAD relaxed 128 starts, and then 96 changes to the lowest. Some were set aside, as one of the slab's atoms left its site (9 starts). Another learned potential relaxed the lowest again. DFT relaxed 1 of the proposed structures.", "reaction": "Al(solid) → Al*", "its_energy_eV": {"covered": {"rev-vdW-DF2": -2.29, "r²SCAN+rVV10": -2.28, "optB88-vdW": -2.25, "RPBE": -2.07, "range": "0.22 eV, 10% of their mean size (0.04 eV without RPBE)", "signs": "agree"}, "clean": {"rev-vdW-DF2": -0.6, "r²SCAN+rVV10": -0.55, "optB88-vdW": -0.64, "RPBE": -0.36}}, "rise_from_the_clean_face_eV": {"rev-vdW-DF2": -1.69, "r²SCAN+rVV10": -1.72, "optB88-vdW": -1.61, "RPBE": -1.71, "range": "0.11 eV, 7% of their mean size (0.11 eV without RPBE)", "signs": "agree"}, "in_rev-vdW-DF2": {"bonded": "Al to 2 Al and 2 Rh; Al to a spectator's O (×3)", "bonded_on_the_clean_face": "Al to 2 Al and 2 Rh", "bonds_to_the_slab_Å": {"Al1–Al(s)": [2.61, 2.68], "Al1–Rh(s)": [2.76, 2.76]}, "bader_charge_e": 2.42, "work_function_eV": {"the_layer_alone": 5.78, "with_it": 5.51}, "wavenumbers_cm-1": "219 401 666", "to_the_nearest_spectators_Å": ["Al1–O(l) 1.68", "Al1–O(l) 1.79", "Al1–O(l) 1.79"], "structure_Å": "Al1 0.00 0.00 0.76; Al(s) -2.16 1.52 0.32; Al(s) 1.37 -0.97 -1.24; Rh(s) 0.25 1.59 -1.48; Rh(s) -1.42 -0.76 -1.48; O(l) -1.19 0.84 1.61; O(l) 0.10 -1.66 0.10; O(l) 1.60 0.47 0.10"}, "notes_on_the_results": {"doubts": ["Al*, with the layer, moves an atom of the slab by about 1.61 Å, so it doesn't simply lie on the face as that was cut."]}, "run_times": ["a search for a fragment's layers with the learned potential PET-MAD (82 atoms): 1,553 s on 16 vCPUs (AMD EPYC).", "anneals by molecular dynamics, and relaxations with a learned potential, and not DFT (73 atoms): 100 s on one shared H100.", "relaxations with a learned potential, and not DFT, 2 runs (73 to 74 atoms): 1 to 2 s each on one shared H100.", "rev-vdW-DF2 relaxation of a slab in our DFT code, 6 runs (73 to 74 atoms): 47 to 122 s each on 16 vCPUs (AMD EPYC, Intel Xeon).", "rev-vdW-DF2 single point on a slab in our DFT code, with a search for lower electronic states, 3 runs (73 to 74 atoms): 23 to 294 s each on 16 vCPUs (AMD EPYC, Intel Xeon).", "a search for a fragment's poses with the learned potential PET-MAD (65 atoms): 94 s on 16 vCPUs (Intel Xeon).", "a search for a fragment's poses among spectators with the learned potential PET-MAD (74 atoms): 419 s on 16 vCPUs (Intel Xeon).", "r²SCAN+rVV10 single point on a slab in our DFT code, with a search for lower electronic states, 2 runs (73 to 74 atoms): 77 to 96 s each on 16 vCPUs (AMD EPYC).", "optB88-vdW single point on a slab in our DFT code, with a search for lower electronic states, 2 runs (73 to 74 atoms): 36 to 69 s each on 16 vCPUs (AMD EPYC, Intel Xeon).", "RPBE single point on a slab in our DFT code, with a search for lower electronic states, 2 runs (73 to 74 atoms): 20 to 22 s each on 16 vCPUs (AMD EPYC).", "rev-vdW-DF2 force constants of an adsorbate by finite differences in our DFT code (74 atoms): 136 s on 16 vCPUs (Intel Xeon)."]}